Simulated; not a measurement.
{"formula": "AmNbO4", "space_group": "P2/c", "property": "orbital make-up of the electronic states", "method": {"name": "r²SCAN, with Löwdin's projections of the states", "program": "our DFT code", "known_error": "In our tests on 61 crystals, our DFT code and VASP agreed within 0.05 eV on a centre and 1 point on a share nine times in ten, but another choice of orbitals often changes a share by 10 to 60% of itself, and typically moves a centre by 0.1 eV, or by 0.3 for an early metal's d and 0.7 for a metal's p."}, "notes": ["Our DFT code projects the states on free atoms' orbitals, made orthogonal by Löwdin's method, and our own script averages over energy, so counts and shares are approximate.", "A shell's centre is the mean energy of the middle 80% of its filled states, over all its element's atoms, and its marks are the means around their 10% and 90% points. Its count includes its share of the bonds, so a formally empty shell has one too.", "What a shell has below the lowest energy that is counted, as in the 2s bands of N, O and F, is left out, so its count can be short.", "Energies are from the valence-band top, and states are counted down to −12 eV. A shell may have gaps between its marks, so its centre is a mean and needn't be a level. Weight in a distant band can pull a mark far out, and the centre too.", "In reality the 5f states of Am are much changed by spin–orbit coupling and by correlation, which are left out, so their figures are only a rough guide.", "The shares of the highest filled and the lowest empty state are means over any states that are degenerate with them. Those within 0.3 eV can differ, since a flatter band nearby can outweigh that state.", "The rest of the states lies in shells that aren't named, such as most elements' outer s, or in no orbital, as between the atoms. Most metals' empty p shells aren't projected on, so their neighbours' counts and shares take in part of that weight.", "The d shell of Am is wide enough to take in part of the neighbours' states, so its weight in the filled states can be too high.", "The remaining notes are on the crystal's structure and ground state.", "Nearly all the compounds of Am from which the hull is built are copies of like elements' compounds, so a missing competing phase is likelier than usual.", "A partly filled 5f shell has several states in r²SCAN, and a calculation can end in one that is up to 0.1 eV per atom above the lowest, with another gap and another ranking of the magnetic orders. In our tests against measurement, r²SCAN bound trivalent americium too weakly, by about 0.8 eV for each Am atom, and tetravalent by 0.4. So it can make americium divalent where it really isn't.", "The ground state's moments on americium are the spins alone, without the orbital moments that spin–orbit coupling brings. In trivalent americium, the usual kind, the orbital moment cancels the spin, so americium may really have no moment.", "r²SCAN puts the filled 5f levels of americium too high and the empty ones too low, so the real gap may be much wider than r²SCAN's, as it was by 1.5 to 2 eV in our tests of three dioxides.", "The ground state's two gaps alone don't show whether spin–orbit coupling has inverted the bands.", "With spin–orbit coupling a gap in r²SCAN is usually too narrow, unless the bands are inverted, so it needn't be nearer the real one than the gap without.", "r²SCAN can choose the wrong magnetic order, or give one to a crystal that really has none."], "caution": "The crystal's structure or ground state is in some doubt; see the notes after the results.", "structure": {"cell": {"a": 5.225, "b": 5.543, "c": 5.412, "beta": 95.73}, "sites": [["Am", "2e", 0, 0.2412, 0.25], ["Nb", "2f", 0.5, 0.6983, 0.25], ["O", "4g", 0.2609, 0.0841, 0.6019], ["O", "4g", 0.2698, 0.4419, 0.981]], "relaxed_in": "r²SCAN", "starting_structure": "a guess, made by putting other elements into another crystal's structure, with its cell estimated from like compounds, by learned potentials and a fit to DFT's volumes"}, "values": {"filled_shells": {"Am 6d": {"electrons_per_atom": 1.1, "centre_eV": -4.82, "lower_mark_eV": -6.3, "upper_mark_eV": -3.0}, "Am 5f": {"electrons_per_atom": 6.2, "centre_eV": -0.48, "lower_mark_eV": -2.3, "upper_mark_eV": -0.1}, "Nb 4d": {"electrons_per_atom": 2.5, "centre_eV": -5.34, "lower_mark_eV": -6.3, "upper_mark_eV": -3.4}, "O 2p": {"electrons_per_atom": 4.8, "centre_eV": -4.09, "lower_mark_eV": -6.0, "upper_mark_eV": -2.5}}, "shares_within_0.3_eV_of_the_valence_band_top_percent": {"Am 5f": 91, "O 2p": 6, "Nb 4d": 2, "the rest": 1}, "shares_within_0.3_eV_of_the_conduction_band_bottom_percent": {"Am 5f": 85, "O 2p": 6, "Nb 4d": 4, "Am 6d": 2, "the rest": 2}, "shares_of_the_highest_filled_state_percent": {"Am 5f": 90, "O 2p": 8, "the rest": 1}, "shares_of_the_lowest_empty_state_percent": {"Am 5f": 85, "Nb 4d": 7, "O 2p": 3, "Am 6d": 2, "the rest": 3}}, "ground_state": {"method": "r²SCAN", "program": "our DFT code", "energy_above_hull_meV_per_atom": 6, "magnetic_order": "antiferromagnetic"}, "notes_on_the_results": {"notes": ["The remaining notes are on the crystal's structure and ground state.", "The crystal lies 6 meV per atom above another structure of this formula, one built by analogy with a form of NdNbO₄, in space group C2/c."]}, "run_times": {"this_property": ["Our DFT code, r²SCAN single point with density of states (12 atoms, 6×6×6 k-mesh, 1,210-point k-mesh for the density of states, spin-polarised): 2.0 min on 16 vCPUs (Intel Xeon)."]}}